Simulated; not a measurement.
{"formula": "Nb3Ru5B2", "space_group": "P4/mbm", "property": "Bader charges", "method": {"name": "r²SCAN, with Bader's analysis of the density", "program": "our DFT code", "known_error": "In our tests on over 100 crystals, our DFT code's and VASP's mean charges of an element differed by 0.01 e in the median, and by about 0.3 e at most, in perchlorates, where our DFT code's match a calculation with all the electrons."}, "notes": ["Sites are numbered by element in the order of the structure's list, and are given only where an element's atoms differ by 0.05 e or more.", "A Bader charge is not an oxidation state: in a salt it's usually smaller, and in an alloy it also counts how the atoms share the space.", "Our own script averages the atoms' charges, and gives any maximum of the density on a bond between two like atoms of a non-metal or metalloid to those atoms.", "Electrons between the atoms, as in an electride, count as an atom's unless the density has a maximum there."], "values": {"mean_charges_e": {"Nb": 1.31, "Ru": -0.68, "B": -0.27}, "charges_of_unlike_sites_e": {"Nb1": 1.24, "Nb2": 1.35, "Ru1": -0.45, "Ru2": -0.73}, "mean_basin_volumes_Å3": {"Nb": 12.8, "Ru": 15.9, "B": 7.3}}, "structure": {"cell": {"a": 9.407, "c": 2.999}, "sites": [["Nb", "2a", 0, 0, 0], ["Nb", "4g", 0.1762, 0.6762, 0], ["Ru", "2c", 0, 0.5, 0.5], ["Ru", "8j", 0.0713, 0.2184, 0.5], ["B", "4g", 0.3786, 0.8786, 0]], "relaxed_in": "r²SCAN", "starting_structure": "a calculated one from the Materials Project"}, "ground_state": {"method": "r²SCAN", "program": "our DFT code", "energy_above_hull_meV_per_atom": 0, "magnetic_order": "none"}, "run_times": {"this_property": ["Our DFT code, r²SCAN single point with Bader charges (20 atoms, 324 k-points): 24 s on 16 vCPUs (AMD EPYC)."]}}